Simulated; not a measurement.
{"formula": "PdSe6Br2", "space_group": "P-1", "property": "lattice thermal conductivity", "of": {"temperature_K": 300}, "method": {"name": "the phonons' Boltzmann equation with three-phonon, four-phonon and isotope scattering, and wave-like tunnelling between branches, on forces from r²SCAN+rVV10", "program": "The DFT code, phono3py 4.13 and FourPhonon 1.3, with our own scripts for the force constants", "known_error": "In our test of r²SCAN+rVV10 near 300 K on 14 crystals of layers or chains, and none of molecules, it was typically a factor of 1.4 from the measured value, and mostly too high."}, "notes": ["The crystal is taken as perfectly ordered, and any mixing of its elements on one kind of site, as in a solid solution, would usually lower the conductivity, and greatly if their masses differ widely.", "The conductivity is a mean over directions, for the perfect lattice as it is at 0 K, whether or not that survives to this temperature.", "The force constants were fitted to the forces in 158 randomly displaced supercells, with Born charges found by perturbation theory with r²SCAN.", "Across weak bonds the value is the least sure: in three layered crystals, other random supercells moved it by 11 to 24%, and the ratio of the best direction to the worst by up to 37%.", "The strongest bonds set the cubic forces' share, which says little of a loosely held atom.", "The carriers' medians are weighted by the heat that each mode carries, and that of the free path needn't be the product of the other two. These medians follow whichever modes still carry the heat, so more scattering can raise them.", "The carriers' speed along a direction is only its part that way, and the figures that name no direction are of the mean.", "Branches are counted from the lowest at each wavevector.", "The phonons' mesh has 1,215 wavevectors, and a listed mode's share of the heat is that of all its equivalent wavevectors together. The modes nearest Γ also stand for the longer waves that the mesh misses, so their shares, and those of the lowest frequencies, depend on the mesh.", "Tunnelling between branches is in the conductivity, and is left out of the shares of the heat and of the medians.", "An element's sites are numbered in the order in which the structure lists them.", "Wavevectors q are in the reciprocal axes of the conventional cell."], "caution": "The crystal's structure or ground state is in some doubt; see the notes after the results.", "values": {"conductivity_W_per_m_K": 1.3, "conductivity_by_axis_W_per_m_K": {"a": 0.71, "b": 1.2, "c": 1.4}, "principal_conductivities_W_per_m_K": [0.61, 0.9, 2.4], "isotopically_pure_conductivity_W_per_m_K": 1.3, "conductivity_in_100_nm_grains_W_per_m_K": 1.1, "conductivity_by_axis_within_one_100_nm_grain_W_per_m_K": {"a": 0.59, "b": 1.0, "c": 1.1}, "frequency_below_which_heat_is_carried_in_100_nm_grains_cm-1": {"50%": 35, "90%": 102}, "percent_of_heat_by_the_lowest_three_branches_in_100_nm_grains": 67, "lattice_thermal_diffusivity_mm2_per_s": 0.88, "isochoric_heat_capacity_MJ_per_m3_K": 1.48, "heat_carriers": {"median_free_path_nm": 13, "median_speed_km_per_s": 1.6, "median_lifetime_ps": 7.5, "percent_of_heat_capacity_that_carries_half_the_heat": 1.8}, "heat_carriers_along_the_best_direction": {"median_speed_km_per_s": 1.5, "median_lifetime_ps": 7.1, "percent_of_heat_capacity_that_carries_half_the_heat": 1.3}, "heat_carriers_along_the_worst_direction": {"median_speed_km_per_s": 0.82, "median_lifetime_ps": 6.9, "percent_of_heat_capacity_that_carries_half_the_heat": 1.2}, "frequency_below_which_heat_is_carried_cm-1": {"50%": 31, "90%": 90}, "percent_of_heat_by_frequency_cm-1": {"0 to 20": 26, "20 to 40": 41, "40 to 60": 17, "60 to 80": 5, "80 to 100": 2, "100 to 120": 5, "over 120": 3}, "percent_of_heat_by_branch": {"1": 21, "2": 25, "3": 26, "4": 6, "5": 5, "6": 2, "7 to 27": 15}, "modes_that_carry_the_most_heat": [{"branch": 3, "at": "q = (0, 1/9, 0)", "equivalent_wavevectors": 2, "frequency_cm-1": 19, "speed_km_per_s": 3.9, "lifetime_ps": 40, "percent_of_heat": 2.6}, {"branch": 3, "at": "q = (0, 0, 1/9)", "equivalent_wavevectors": 2, "frequency_cm-1": 19, "speed_km_per_s": 4.0, "lifetime_ps": 40, "percent_of_heat": 2.5}, {"branch": 3, "at": "q = (1/15, 1/9, 0)", "equivalent_wavevectors": 2, "frequency_cm-1": 20, "speed_km_per_s": 3.6, "lifetime_ps": 32, "percent_of_heat": 1.7}, {"branch": 3, "at": "q = (1/15, 0, 1/9)", "equivalent_wavevectors": 2, "frequency_cm-1": 19, "speed_km_per_s": 3.9, "lifetime_ps": 26, "percent_of_heat": 1.4}, {"branch": 3, "at": "q = (1/15, 0, 0)", "equivalent_wavevectors": 2, "frequency_cm-1": 12, "speed_km_per_s": 2.6, "lifetime_ps": 38, "percent_of_heat": 1.2}, {"branch": 3, "at": "q = (1/15, −1/9, 0)", "equivalent_wavevectors": 2, "frequency_cm-1": 20, "speed_km_per_s": 3.2, "lifetime_ps": 27, "percent_of_heat": 1.0}, {"branch": 3, "at": "q = (1/15, 0, −1/9)", "equivalent_wavevectors": 2, "frequency_cm-1": 22, "speed_km_per_s": 3.3, "lifetime_ps": 24, "percent_of_heat": 1.0}, {"branch": 2, "at": "q = (0, 0, 1/9)", "equivalent_wavevectors": 2, "frequency_cm-1": 9, "speed_km_per_s": 2.2, "lifetime_ps": 48, "percent_of_heat": 0.9}], "heat_capacity_weighted_anharmonic_linewidth_percent_of_frequency": 1.9, "cubic_forces_at_classical_thermal_displacements_percent_of_harmonic": 19, "four_phonon_percent_of_heat_carrying_phonons_scattering": 11, "tunnelling_percent_of_conductivity": 6}, "structure": {"cell": {"a": 4.367, "b": 7.592, "c": 8.025, "alpha": 66.25, "beta": 87.29, "gamma": 80.66}, "sites": [["Pd", "1a", 0, 0, 0], ["Se", "2i", 0.065, 0.5177, 0.7607], ["Se", "2i", 0.156, 0.73, 0.2859], ["Se", "2i", 0.1749, 0.2142, 0.4879], ["Br", "2i", 0.4026, 0.831, 0.8674]], "relaxed_in": "r²SCAN+rVV10", "starting_structure": "a calculated one from the Materials Project"}, "ground_state": {"method": "r²SCAN+rVV10", "program": "dft", "energy_above_hull_meV_per_atom": 4, "magnetic_order": "none"}, "notes_on_the_results": {"notes": ["The direction of the lowest principal value lies 24° from a.", "The conductivity would be 14% higher without four-phonon scattering, and 1% lower in the relaxation-time approximation.", "Our own correction for the longest sound waves, which phono3py's mesh samples poorly, gives 8% of the conductivity.", "The grains' walls are taken to scatter every phonon. The conductivity in grains includes 0.08 W/(m K) of tunnelling, which was calculated again with the walls' scattering added to the modes' widths. The values by axis within one grain include tunnelling.", "Tunnelling isn't calculated again for the mean values without four-phonon scattering and with one isotope of each element, but is held at 0.08 W/(m K).", "By the fitted force constants, the lowest optical mode at Γ is 51 cm⁻¹, with 57% of its kinetic energy on Se (26% on Se1 and 26% on Se2) and 43% on Br; and the lowest mode of the waves that double the cell, at q = (0, 0, 1/2), is 20 cm⁻¹, moving the atoms mostly along a, with 95% of its kinetic energy on Se (36% on Se1 and 31% on Se3). Under 40 cm⁻¹ the fit can be off by tens of cm⁻¹, and can hide a weak instability. A mode can be low because its atoms are heavy, so these shares needn't show which atom is held most loosely.", "A separate calculation of its harmonic spectrum, by frozen waves, found no imaginary mode at its own wavevectors.", "The remaining notes are on the crystal's structure and ground state.", "In our tests on compounds of Rh, Ir, Pd, Pt or Au with oxygen or a halogen, so narrow a gap in r²SCAN+rVV10 was typically 45 to 65% narrower than HSE06's, which may itself be too wide."]}, "run_times": {"this_property": ["Drawing of randomly displaced supercells: 1 s on 4 vCPUs (AMD EPYC).", "r²SCAN+rVV10 single point, 128 runs: from 6 s (27 atoms, 12 k-points) to 32 s (45 atoms, 8 k-points) on 16 vCPUs, summing to 29 min.", "r²SCAN+rVV10 single point, 34 runs: from 17 s (27 atoms, 2×2×2 k-mesh) to 40 s (27 atoms, 8 k-points) on 4 vCPUs, summing to 15 min.", "r²SCAN DFPT permittivity and Born charges with their ground state (9 atoms, 96 k-points, further k-points of its own for the field's response): 61 s on 16 vCPUs (AMD EPYC).", "phono3py and FourPhonon, phonon Boltzmann transport with three-phonon scattering and randomly sampled four-phonon processes, after a fit of force constants to given forces (9 atoms, 1,215 three-phonon q-points): 7.3 min on 16 vCPUs (AMD EPYC).", "Together these used 11 vCPU-hours."]}}